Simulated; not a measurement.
{"formula": "FeScF6", "space_group": "Fm-3m", "property": "orbital make-up of the electronic states", "method": {"name": "r²SCAN+U (U = 2.5 eV on Fe), with Löwdin's projections of the states", "program": "our DFT code", "known_error": "In our tests on eleven compounds of Cr to Ni, VASP's U, which acts on other orbitals than our DFT code's, gave the d states 1 to 9 points more of the valence edge, in one made the lowest empty state another band's, and moved the d states' centre up by up to 0.4 eV and the anion's p down by up to 0.6 in the five where those were compared, while another choice of orbitals often changes a share by 10 to 60% of itself."}, "notes": ["Our DFT code projects the states on free atoms' orbitals, made orthogonal by Löwdin's method, and our own script averages over energy, so counts and shares are approximate.", "A shell's centre is the mean energy of the middle 80% of its filled states, over all its element's atoms, and its marks are the means around their 10% and 90% points. Its count includes its share of the bonds, so a formally empty shell has one too.", "What a shell has below the lowest energy that is counted, as in the 2s bands of N, O and F, is left out, so its count can be short.", "Energies are from the valence-band top, and states are counted down to −12 eV. A shell may have gaps between its marks, so its centre is a mean and needn't be a level. Weight in a distant band can pull a mark far out, and the centre too.", "The U lowers the filled states of the shell that it acts on and raises the empty ones, so these figures depend on its size.", "The shares of the highest filled and the lowest empty state are means over any states that are degenerate with them. Those within 0.3 eV can differ, since a flatter band nearby can outweigh that state.", "The rest of the states lies in shells that aren't named, such as most elements' outer s, or in no orbital, as between the atoms. Most metals' empty p shells aren't projected on, so their neighbours' counts and shares take in part of that weight.", "The d shell of Sc is wide enough to take in part of the neighbours' states, so its weight in the filled states can be too high.", "The remaining notes are on the crystal's structure and ground state.", "In our tests on five chlorides and bromides, the gap in r²SCAN with a U was up to 1.5 eV too narrow. We have tested no fluoride, whose gap may be several eV too narrow.", "r²SCAN+U can choose the wrong magnetic order, or give one to a crystal that really has none."], "values": {"filled_shells": {"Fe 3d": {"electrons_per_atom": 5.5, "centre_eV": -4.58, "lower_mark_eV": -5.9, "upper_mark_eV": -0.6}, "Sc 3d": {"electrons_per_atom": 1.0, "centre_eV": -2.24, "lower_mark_eV": -3.9, "upper_mark_eV": -0.9}, "F 2p": {"electrons_per_atom": 5.6, "centre_eV": -1.58, "lower_mark_eV": -3.5, "upper_mark_eV": -0.4}}, "shares_within_0.3_eV_of_the_valence_band_top_percent": {"F 2p": 78, "Fe 3d": 18, "Sc 3d": 2, "the rest": 2}, "shares_within_0.3_eV_of_the_conduction_band_bottom_percent": {"Fe 3d": 91, "F 2p": 7, "Sc 3d": 1}, "shares_of_the_highest_filled_state_percent": {"F 2p": 71, "Fe 3d": 24, "Sc 3d": 3, "the rest": 3}, "shares_of_the_lowest_empty_state_percent": {"Fe 3d": 91, "F 2p": 5, "Sc 3d": 3, "the rest": 1}}, "structure": {"cell": {"a": 7.892}, "sites": [["Fe", "4a", 0, 0, 0], ["Sc", "4b", 0.5, 0.5, 0.5], ["F", "24e", 0.2449, 0, 0]], "relaxed_in": "r²SCAN+U (U = 2.5 eV on Fe)", "starting_structure": "a calculated one from the Alexandria database"}, "ground_state": {"method": "r²SCAN+U", "program": "our DFT code", "energy_above_hull_meV_per_atom": 12, "magnetic_order": "antiferromagnetic"}, "run_times": {"this_property": ["Our DFT code, r²SCAN+U single point with density of states (16 atoms, 6×6×6 k-mesh, 12×12×12 k-mesh for the density of states, spin-polarised): 57 s on 16 vCPUs (AMD EPYC)."]}}